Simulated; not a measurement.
{"fragment": "P2", "formula": "P2", "face": "Al₃Ta(110)", "about": "Part of a survey of atoms and small clusters of C, B, Si and P, some with N or O, which a precursor or co-reactant might leave in the thermal atomic layer deposition of Al3Ta on itself. The slab was cut from the crystal at rev-vdW-DF2's lattice (a = 3.846, c = 8.550 Å), and is 8.1 Å thick, with its lowest 57% of atoms held and Al outermost. In rev-vdW-DF2 it had the lowest surface energy of 23 endings of 9 low-index faces that aren't polar, each in its smallest cell, at chemical potentials midway between those of the film's equilibria with its two neighbouring solids. In rev-vdW-DF2's tests of this slab with Cl, CO and an adatom, a finer k-mesh than the energies' moved an energy of adsorption by up to 0.01 eV (0.7%), a wider cell (where the site was the same) by 0.01 eV (0.6%), and more held layers by 0.04 eV (2.3%), where the percentages are of those energies' mean size.", "method": "Plane-wave PAW DFT. rev-vdW-DF2 made the structures and vibrations, from starts that learned potentials proposed, and r²SCAN+rVV10, optB88-vdW and RPBE are single points on those structures. optB88-vdW is close kin to rev-vdW-DF2, so their agreement shows little, and RPBE has no dispersion, so it binds large fragments too weakly. A star marks what is adsorbed. Each fragment is alone in its cell on a clean face, where a film that grows is crowded and rough. Energies are electronic, with no zero-point energy unless they say so. The slab is Al66Ta18, with its lowest 48 atoms held, in a cell of 1.40 nm² by 22.5 Å, with a dipole correction. Its k-mesh is 2×2 shifted for structures and 3×3 for energies, which are extrapolated from a Gaussian smearing of 0.2 eV. Each energy had a search for lower electronic states. rev-vdW-DF2's also tested for a magnet, and the other methods have spin only where it found one. Free molecules and solids were relaxed in rev-vdW-DF2 too, in cells and meshes of their own, and each method has one cutoff for them and the slab. Atoms count as bonded within 1.22 times the sum of their covalent radii plus 0.1 Å, and hollows of different stacking aren't told apart. Wavenumbers are with the slab held still, so by the reduced mass the stretch of a bond to one of its atoms is too low, by up to about half where that atom is much the lighter.", "search": "The learned potential PET-MAD relaxed 40 starts, which were made by docking it at random sites. It then tried 16 changes to the lowest. Another learned potential relaxed 48 more starts. DFT relaxed 2 of the proposed structures.", "known_errors": ["Against 9 binding energies of H, O and small molecules on Ru, Rh and Ir, derived from measurements, the mean absolute error was 0.33 eV (29% of the mean size) in rev-vdW-DF2, 0.49 (43%) in r²SCAN+rVV10, 0.33 (29%) in optB88-vdW and 0.29 (25%) in RPBE. In rev-vdW-DF2, all of them were too strong. RPBE's error is mostly that of NH₃ and two alkanes, which it binds too weakly or not at all. In rev-vdW-DF2, 7 differences between them of over 0.2 eV (0.61 on average) were 25% off, and 100% had the right sign. So rev-vdW-DF2 missed our pass mark (0.2 eV and 25%, with differences under 50% off and 85% right in sign). Trends between faces are barely tested. No measured case had a halogen, a precursor or a large ligand, or was on Mo or a compound.", "No measured case had B, Si, P, a bare cluster or a C–C scission, and the error in an energy of formation grows with each atom.", "A random 75 early fragments were searched again, about three times as hard and from another seed. In rev-vdW-DF2 that found a state over 0.1 eV lower (3% of a mean formation energy) in 6 of them, by at most 0.8 eV. The larger ones among them had had about 50 to 65 starts on PET-MAD, where later ones have 112."], "formation_energy_eV": {"reaction": "2 PH3(g) → P2* + 3 H2(g)", "rev-vdW-DF2": -2.08, "r²SCAN+rVV10": -2.09, "optB88-vdW": -2.06, "RPBE": -1.44, "range": "0.65 eV, 34% of their mean size (0.03 eV without RPBE)", "signs": "agree"}, "formation_energy_per_atom_eV": {"rev-vdW-DF2": -1.04, "r²SCAN+rVV10": -1.05, "optB88-vdW": -1.03, "RPBE": -0.72}, "in_rev-vdW-DF2": {"bonded": "P to 2 Al and 1 Ta (×2)", "bonds_to_the_slab_Å": {"P1–Al(s)": [2.33, 2.33], "P1–Ta(s)": [2.87], "P2–Al(s)": [2.33, 2.33], "P2–Ta(s)": [2.87]}, "own_bonds_Å": {"P1–P2": 2.23}, "bader_charge_e": -2.48, "bader_charges_e": {"P1": -1.24, "P2": -1.24}, "work_function_eV": {"clean": 4.01, "with_it": 4.27}, "d_band_centre_of_the_bonded_atoms_when_clean_eV": 0.47, "largest_move_of_a_slab_atom_Å": 0.18, "wavenumbers_cm-1": "147 239 257 271 300 383", "poses_and_their_eV_above_it_on_the_structures_mesh": [["P to 2 Al and 1 Ta (×2)", 0.0], ["P to 3 Al and 1 Ta (×2)", 0.58]], "structure_Å": "P1 0.00 0.00 1.47; P2 0.00 2.22 1.47; Ta(s) 0.00 1.11 -1.17; Al(s) 1.53 -1.05 0.06; Al(s) -1.52 -1.05 0.06; Al(s) -1.52 3.28 0.06; Al(s) 1.53 3.28 0.06"}, "run_times": ["a search for a fragment's poses with the learned potential PET-MAD (86 atoms): 117 s on 16 vCPUs (Intel Xeon).", "relaxations with a learned potential, and not DFT (86 atoms): 6 s on one shared H100.", "rev-vdW-DF2 relaxation of a slab, 3 runs (84 to 86 atoms): 31 to 135 s each on 16 vCPUs (AMD EPYC, Intel Xeon).", "rev-vdW-DF2 single point on a slab, with a search for lower electronic states, 3 runs (84 to 86 atoms): 15 to 266 s each on 16 vCPUs (AMD EPYC, Intel Xeon).", "r²SCAN+rVV10 single point on a slab, with a search for lower electronic states, 2 runs (84 to 86 atoms): 89 to 153 s each on 16 vCPUs (AMD EPYC, Intel Xeon).", "optB88-vdW single point on a slab, with a search for lower electronic states, 2 runs (84 to 86 atoms): 37 to 43 s each on 16 vCPUs (AMD EPYC).", "RPBE single point on a slab, with a search for lower electronic states, 2 runs (84 to 86 atoms): 25 to 73 s each on 16 vCPUs (AMD EPYC, Intel Xeon).", "rev-vdW-DF2 force constants of an adsorbate by finite differences in the DFT code (86 atoms): 193 s on 16 vCPUs (AMD EPYC)."]}